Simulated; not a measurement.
{"formula": "K2LiCaBr5", "space_group": "Cmc2_1", "property": "relaxed structure and formation energy", "method": {"name": "r²SCAN+rVV10", "program": "dft"}, "notes": ["The hull is built from a list of measured and predicted phases of these elements, in the same method. Most of those were relaxed by a learned potential and then loosely by DFT, which in a few left the potential's cell as it was.", "A label such as K1 counts that element's sites, in the structure's order.", "The formation energy is relative to bcc K, bcc Li, fcc Ca and solid Br₂.", "Our list of phases has no other structure of this formula, so none was compared.", "The gap of a halide in r²SCAN+rVV10 is typically 25 to 35% too narrow, by our tests."], "values": {"formation_energy_eV_per_atom": -2.046, "energy_above_hull_meV_per_atom": 5, "cohesive_energy_eV_per_atom": 3.5, "band_gap_eV": 4.98, "gap_is_direct": false, "least_direct_gap_eV": 4.99, "density_g_per_cm3": 3.22, "volume_Å3_per_atom": 30.05, "magnetic_order": "none", "dimensions_of_bonding": 3, "is_polar": true, "nearest_neighbours_Å": {"Li–Br": 2.42, "Ca–Br": 2.83, "K–Br": 3.21}, "neighbours": {"K1": "8 Br at 3.21 to 3.74 Å", "K2": "7 Br at 3.21 to 3.49 Å [1 more Br at 4.13 Å]", "Li": "4 Br (1 at 2.42, 2 at 2.51 and 1 at 2.74 Å) [LiBr₄, with angles of 96, 98, 118 and 119°]", "Ca": "6 Br at 2.83 to 2.93 Å [CaBr₆ octahedron, angles 85 to 96°]", "Br1": "2 Li at 2.51 Å (119° apart), 1 Ca at 2.88 Å and 1 K at 3.52 Å", "Br2": "2 Ca at 2.91 Å (96° apart) and 3 K at 3.39 Å", "Br3": "1 Li at 2.74 Å, 2 Ca at 2.93 Å and 3 K (1 at 3.49 and 2 at 3.74 Å)", "Br4": "1 Ca at 2.83 Å and 4 K (2 at 3.30 and 2 at 3.31 Å)", "Br5": "1 Li at 2.42 Å and 4 K at 3.21 Å"}, "shortest_distances_of_other_pairs_Å": {"Li–Ca": 3.79}, "lowest_mixture_of_other_formulas": [{"formula": "KCaBr3", "space_group": "Cmcm", "share_of_atoms": 0.556, "formation_energy_eV_per_atom": -2.205, "structure_is_from": "the Materials Project"}, {"formula": "KBr", "space_group": "Fm-3m", "share_of_atoms": 0.222, "formation_energy_eV_per_atom": -1.979, "structure_is_from": "the Materials Project"}, {"formula": "LiBr", "space_group": "Fm-3m", "share_of_atoms": 0.222, "formation_energy_eV_per_atom": -1.736, "structure_is_from": "the Materials Project"}], "energy_above_that_mixture_meV_per_atom": 5}, "structure": {"cell": {"a": 4.318, "b": 18.561, "c": 13.5}, "sites": [["K", "4a", 0, 0.1054, 0], ["K", "4a", 0, 0.1269, 0.3616], ["Li", "4a", 0, 0.4512, 0.244], ["Ca", "4a", 0, 0.2053, 0.6602], ["Br", "4a", 0, 0.0504, 0.6489], ["Br", "4a", 0, 0.2875, 0.0158], ["Br", "4a", 0, 0.3103, 0.3053], ["Br", "4a", 0, 0.3571, 0.6773], ["Br", "4a", 0, 0.4961, 0.9082]], "relaxed_in": "r²SCAN+rVV10", "before_relaxation": {"source": "a calculated one from the Alexandria database", "space_group": "Cmc2_1", "cell": {"a": 4.366, "b": 19.088, "c": 14.299}, "sites": [["K", "4a", 0, 0.0973, 0], ["K", "4a", 0, 0.1273, 0.3433], ["Li", "4a", 0, 0.4398, 0.2332], ["Ca", "4a", 0, 0.2083, 0.6393], ["Br", "4a", 0, 0.0554, 0.6388], ["Br", "4a", 0, 0.284, 0.0006], ["Br", "4a", 0, 0.3057, 0.277], ["Br", "4a", 0, 0.3569, 0.6635], ["Br", "4a", 0, 0.4998, 0.8868]]}}, "notes_on_the_results": {"notes": ["DFT reaches this structure both by itself and after a learned potential has taken the relaxation's first steps. No distortion of lower symmetry was looked for, except any that an order of spins or orbitals brings, so the crystal may be unstable against one.", "Through its 4 Br, Li shares edges with 2 Ca, and corners with 2 Li (Li–Br–Li 119°). Through its 6 Br, Ca shares edges with 2 Li and 2 Ca. That count leaves out K.", "No moments survive from a start with parallel spins.", "The band gap is indirect, from Γ to the zone-boundary point k = (0, 1, 0). The least direct gap lies at the zone-boundary point k = (0, 1, 0). Here k is in the reciprocal axes of the conventional cell."], "on_the_method": {"known_error": "On compounds with a large volume per atom in our tests, it missed measured formation enthalpies by 0.06 eV per atom and volumes by 1.7% on average. Its competing phases and elements may have used any of our builds. Put on one zero, their energies agreed within 0.13 meV per atom in nine of ten, but about one magnetic run in fifty ended in another state."}}, "run_times": {"relaxation_and_ground_state": ["The learned potential PET-MAD, first guess at the structure, which DFT may not use (18 atoms): 12 s on 4 vCPUs (AMD EPYC).", "r²SCAN+rVV10 single point, 2 runs (18 atoms, 20 k-points, spin-polarised): 56 to 59 s each on 4 vCPUs (Intel Xeon).", "r²SCAN+rVV10 single point (18 atoms, 80 k-points): 26 s on 16 vCPUs (Intel Xeon).", "r²SCAN+rVV10 relaxation (18 atoms, 20 k-points, 6 steps): 11 s on 16 vCPUs (AMD EPYC).", "r²SCAN+rVV10 relaxation (18 atoms, 10 k-points, 5 steps): 47 s on 4 vCPUs (Intel Xeon).", "r²SCAN+rVV10 single point with band energies (18 atoms, 20 k-points, bands at 54 k-points): 18 s on 16 vCPUs (AMD EPYC).", "r²SCAN+rVV10 single point with band energies (18 atoms, 20 k-points, bands at 10 k-points): 30 s on 4 vCPUs (Intel Xeon).", "Together these used 28 vCPU-minutes."]}}